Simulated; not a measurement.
{"formula": "K2LiCuF6", "space_group": "Fm-3m", "property": "relaxed structure and formation energy", "method": {"name": "r²SCAN", "program": "dft", "known_error": "On oxides and halides in our tests, it missed measured formation enthalpies by 0.07 eV per atom and volumes by 1% on average. Its competing phases and elements may have used any of our builds. Put on one zero, their energies agreed within 0.13 meV per atom in nine of ten, but about one magnetic run in fifty ended in another state."}, "notes": ["A learned potential took the relaxation's first steps, and DFT finished it. No distortion of lower symmetry was looked for, except any that an order of spins or orbitals brings, so the crystal may be unstable against one.", "The hull is built from a list of measured and predicted phases of these elements, in the same method. Most of those were relaxed by a learned potential and then loosely by DFT, which in a few left the potential's cell as it was.", "In our tests the cohesive energies of 22 transition metals missed by 0.4 eV per atom on average, and a compound carries its elements' errors in proportion.", "The formation energy is relative to bcc K, bcc Li, fcc Cu and F₂ molecules.", "Our list of phases has no other structure of this formula, so none was compared.", "The relaxed crystal is itself among the listed phases, one from the Materials Project.", "Its gap is called direct or indirect in the zone of the magnetic cell, which is twice as large as the crystal's primitive cell and folds its bands.", "r²SCAN can choose the wrong magnetic order, or give one to a crystal that really has none."], "caution": "Some of these results are doubtful; see the notes after them.", "values": {"formation_energy_eV_per_atom": -2.63, "energy_above_hull_meV_per_atom": 0, "cohesive_energy_eV_per_atom": 3.87, "band_gap_eV": 1.96, "gap_is_direct": false, "least_direct_gap_eV": 2.03, "density_g_per_cm3": 3.54, "volume_Å3_per_atom": 12.32, "magnetic_order": "antiferromagnetic", "kind_of_order_is_decided_in_this_method": true, "net_moment_μB_per_formula_unit": 0.0, "dimensions_of_bonding": 3, "is_polar": false, "nearest_neighbours_Å": {"Cu–F": 1.9, "Li–F": 2.05, "K–F": 2.79}, "neighbours": {"K": "12 F at 2.79 Å [KF₁₂ cuboctahedron]", "Li": "6 F at 2.05 Å [LiF₆ octahedron]", "Cu": "6 F at 1.90 Å [CuF₆ octahedron]", "F": "1 Cu at 1.90 Å, 1 Li at 2.05 Å and 4 K at 2.79 Å"}, "shortest_distances_of_other_pairs_Å": {"K–Li": 3.42, "K–Cu": 3.42, "K–K": 3.95, "Li–Cu": 3.95}, "lowest_mixture_of_other_formulas": [{"formula": "K2CuF5", "space_group": "Pnma", "share_of_atoms": 0.8, "formation_energy_eV_per_atom": -2.462, "structure_is_from": "our own calculations"}, {"formula": "LiF", "space_group": "Fm-3m", "share_of_atoms": 0.2, "formation_energy_eV_per_atom": -3.171, "structure_is_from": "the Materials Project"}], "energy_above_that_mixture_meV_per_atom": -27}, "structure": {"cell": {"a": 7.899}, "sites": [["K", "8c", 0.25, 0.25, 0.25], ["Li", "4a", 0, 0, 0], ["Cu", "4b", 0.5, 0.5, 0.5], ["F", "24e", 0.2599, 0, 0]], "relaxed_in": "r²SCAN", "before_relaxation": {"source": "a calculated one from the Materials Project", "space_group": "Fm-3m", "cell": {"a": 8.1}, "sites": [["K", "8c", 0.25, 0.25, 0.25], ["Li", "4a", 0, 0, 0], ["Cu", "4b", 0.5, 0.5, 0.5], ["F", "24e", 0.2605, 0, 0]]}}, "notes_on_the_results": {"notes": ["Through its 6 F, Li shares corners with 6 Cu. Through its 6 F, Cu shares corners with 6 Li. That count leaves out K.", "Without a U, the gap in r²SCAN of a compound with moments on an open d shell can be several times too narrow."]}, "run_times": {"relaxation_and_ground_state": ["The learned potential PET-MAD, first guess at the structure, which DFT may not use (10 atoms): 10 s on 4 vCPUs (AMD EPYC).", "r²SCAN single point, 7 runs: from 5 s (10 atoms, 4×4×4 k-mesh, light settings) to 12 s (10 atoms, 7×7×7 k-mesh, spin-polarised) on 4 vCPUs, summing to 56 s.", "r²SCAN single point (20 atoms, 216 k-points, spin-polarised): 7 s on 16 vCPUs (AMD EPYC 9R45).", "r²SCAN relaxation (10 atoms, 4×4×4 k-mesh, spin-polarised, 6 steps): 8 s on 4 vCPUs (Intel Xeon 6975P-C).", "r²SCAN single point with band energies, 2 runs (20 atoms, 216 k-points, spin-polarised): 30 s (bands at 23 k-points) and 56 s (bands at 50 k-points) on 4 vCPUs (Intel Xeon).", "Together these used 13 vCPU-minutes."]}}